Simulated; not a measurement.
{"formula": "GeSi", "space_group": "F-43m", "property": "point defect", "of": {"defect": "interstitial F"}, "method": {"name": "DD-RSH-CAM supercell at one k-point, with the atoms relaxed from where r²SCAN left them after a search in PBEsol, and corrected for its size, with r²SCAN's changes of energy in a larger supercell of 256 atoms", "program": "Our DFT code for the hybrid's energies, with VASP 6.6.1 for the search and the defect's orbitals, our DFT code for the band gap and the permittivities, our DFT code for the step to the valence-band top, and pydefect 0.10.1 for the correction", "known_error": "This sort of defect wasn't checked systematically, but donors' levels deeper than 0.1 eV were 0.4 eV from measured ones on average, and anion vacancies' 0.2 eV; those tests had no larger supercell and no relaxation in the hybrid. This method failed a later check on impurities of many sorts, though it would have passed without the cases in Ge. It missed 6 of 24 measured levels, and we allowed at most a fifth. With each missed one put at a band edge, it was off by 19% of the gap on average, and a guess of mid-gap by 28%. That leaves out 82 more, which it hadn't settled or hadn't been run for. Of the 17 in hosts other than Ge it missed 3, and was off by 14%, against that guess's 25%. Any check of this hybrid's levels against measurement, here or in the notes, used r²SCAN's step from the supercell's highest filled level to the valence-band top. None was repeated with the hybrid's own step, which is used here. That step is calculated in our DFT code. None of our checks against measurement used the larger supercell that is used here, or its k-point. Those checks against measurement, and any on this hybrid's levels in the notes, took its energies from VASP, and weren't repeated with our DFT code's, which are used here."}, "notes": ["Charges from +1 to −1 were calculated, in a supercell of 54 atoms whose images lie 11.8 Å apart. There, at one mean-value k-point, away from Γ, VASP relaxed eleven defect structures with PBEsol, and then, with r²SCAN, the best at each charge that the defect held. A relaxation stops, often at its first step in the second functional, once it is predicted to gain under 4 meV more in the first or 8 meV in the second, and that gain is counted. One that runs out of steps may have up to 50 meV left. The size correction (after Kumagai and Oba) uses a static permittivity of 13.0.", "Only its likeliest places were calculated, so a lower one may have been missed. Only the nearest neighbours are listed, so longer bonds may be left out."], "caution": "Some of these results are doubtful; see the notes after them.", "values": {"host_band_gap_eV": 1.01, "stable_charges": [1, -1], "transition_levels": [{"charges": "+1/-1", "above_valence_band_eV": 0.34, "below_conduction_band_eV": 0.67}]}, "structure": {"cell": {"a": 5.545}, "sites": [["Ge", "4a", 0, 0, 0], ["Si", "4c", 0.25, 0.25, 0.25]], "relaxed_in": "r²SCAN", "starting_structure": "a calculated one from the Materials Project"}, "ground_state": {"method": "r²SCAN", "program": "our DFT code", "energy_above_hull_meV_per_atom": 13, "magnetic_order": "none"}, "notes_on_the_results": {"notes": ["VASP then relaxed the perfect cell and three of the defect's structures in DD-RSH-CAM, on the same lattice. The perfect cell's atoms hardly moved. The valence-band top is the perfect cell's highest level, moved by DD-RSH-CAM's own step from its k-point to the true top, and the gap of 1.0 eV is DD-RSH-CAM's by our DFT code. The step from the perfect cell's highest filled level to the valence-band top is 0.23 eV, by two DD-RSH-CAM runs in our DFT code on r²SCAN's structures: the perfect supercell at its one k-point, and the crystal's own cell on a k-mesh. Having only one k-point shifts that level, usually downwards through the exact exchange, and counting the step from it cancels that error. DD-RSH-CAM's share of exact exchange falls from 100% at short range to 8% at long range, which is the inverse of the crystal's electronic permittivity, and is half way between at 0.4 Å. Our DFT code then relaxed each of VASP's DD-RSH-CAM supercells further, with its own PAW files, starting from VASP's spins, and sought no other spin. The hybrid's structures, energies and forces, the potentials for its size corrections and the perfect cell's moves, gain and levels are all our DFT code's. VASP's runs give only the shapes and heights of the defect's orbitals, which decide whether a state counts, and the atoms' shares of the spin.", "With r²SCAN, VASP also relaxed the states that come within 1 eV of being stable in a larger supercell, of 256 atoms whose images lie 19.2 Å apart, and corrected them likewise. That changed their energies by +0.31 eV at +1, +0.04 eV at 0 and −0.01 eV at −1. That cell is body-centred cubic, and its one k-point, the zone's corner P, at (¼, ¼, ¼), keeps the whole symmetry of a tetrahedral site. The first cell's k-point doesn't, and so it splits degenerate levels, and can lower a defect's energy and distort it falsely. So a distortion that is described here may be partly or wholly false. DD-RSH-CAM wasn't run in that cell, and its energies at those charges are given the same changes. A still larger cell might move a level by up to as much again, either way.", "At a charge of 0 the larger supercell lowered the energy by 0.10 eV against the nearest other charges', so the first one was relaxed again with r²SCAN, from DD-RSH-CAM's structure. It ended no lower than before, so all of that change is taken to come from the cell's size and k-point.", "As the Fermi level rises through the gap, the defect's charge goes from +1 to −1. (+1/−1) lies 0.34 eV above the valence-band top and 0.67 eV below the conduction-band bottom. It takes more than one electron at once (negative U), and there the charge 0 lies 0.31 eV higher by a hydrogen-like estimate.", "At a charge of −1, it has 1 Si at 1.75 Å. At a charge of +1, it has 1 Si at 1.67 Å and 1 Ge at 1.96 Å.", "Another form of this crystal is 5 meV per atom lower, so this one may be unstable to a distortion that this supercell can't hold.", "The remaining notes are on the crystal's structure and ground state.", "At its size, the gap in r²SCAN is typically 20 to 40% too narrow, by our tests, and can be under half the real one."]}, "run_times": {"this_property": ["Our DFT code, r²SCAN DFPT permittivity and Born charges with their ground state (2 atoms, 7×7×7 k-mesh, 10×10×10 k-mesh for the density and further k-points of its own for the field's response): 20 s on 4 vCPUs (Intel Xeon Platinum 8488C).", "Our DFT code, RPA@r²SCAN dielectric matrix at one q-point with its ground state (2 atoms, 2×2×2 k-mesh, 383 empty bands, 150 eV screening cutoff): 2 s on 4 vCPUs (AMD EPYC).", "Our DFT code, DD-RSH-CAM single point (2 atoms, 7×7×7 k-mesh): 4 s on 16 vCPUs (AMD EPYC).", "Our DFT code, DD-RSH-CAM's screened stand-in single point with band energies (2 atoms, 7×7×7 k-mesh, bands at 3 k-points): 7 s on 16 vCPUs (AMD EPYC).", "Our DFT code, r²SCAN single point (2 atoms, 6×6×6 k-mesh): 2 s on 4 vCPUs (AMD EPYC 9R05).", "Our DFT code, HSE06 single point with band energies (2 atoms, 7×7×7 k-mesh, bands at 3 k-points): 6 s on 16 vCPUs (AMD EPYC).", "Our DFT code, r²SCAN single point with band energies (2 atoms, 432 k-points, bands at 4 k-points): 3 s on 4 vCPUs (Intel Xeon 6975P-C).", "Our DFT code, r²SCAN DFPT Γ-point phonons, permittivity and Born charges with their ground state (2 atoms, 7×7×7 k-mesh, 10×10×10 k-mesh for the density and further k-points of its own for the field's response): 12 s on 4 vCPUs (Intel Xeon 6975P-C).", "pydefect, finite-size charge corrections, 17 runs: 2 to 6 s each on 4 vCPUs, summing to 44 s.", "Our DFT code, DD-RSH-CAM single point of the perfect supercell for the step to the valence-band top (54 atoms, 1 k-point): 27 s on 16 vCPUs (Intel Xeon).", "Our DFT code, DD-RSH-CAM single point with band edges for the step to the valence-band top (2 atoms, 576 k-points): 10 s on 16 vCPUs (Intel Xeon).", "Our DFT code, DD-RSH-CAM single point of a supercell (54 atoms, 1 k-point): 2.0 min on 4 vCPUs (Intel Xeon).", "Our DFT code, DD-RSH-CAM further relaxation of a supercell's atoms, 4 runs (1 k-point): from 3.7 min (54 atoms, 1 step) to 53 min (55 atoms, 11 steps) on 4 vCPUs (Intel Xeon), summing to 76 min.", "Its runs, timed or not, include those on the perfect crystal, and the semilocal search for the defect's structures."]}}